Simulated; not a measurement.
{"material": "amorphous SiO₂/largely crystalline HfO₂ with an oxide layer of 50% Ge and 50% Y", "family": "dipole layers between amorphous silica and largely crystalline hafnia", "design": {"dopant": "Y", "codopant": "Ge", "share": 50}, "added_cations_1e14_per_cm2": {"Ge": 3.63, "Y": 3.63}, "method": "Learned potentials made this structure. NEP89 quenched the two films, and PET-MAD relaxed them, and then, with every mass set to 25 u, melted the middle of the stack at 5000 K, held it at 3200 K for 4.5 ps, cooled it to 1400 K in 9 ps and then to 100 K, and relaxed it. r²SCAN at 500 eV (PAW, Γ point, dipole correction) then relaxed it for up to 12 steps, towards 0.12 eV/Å. Atoms tagged 0 stayed where the potentials put them, and those tagged 2 moved as one body. The undoped stacks' and crystalline oxides' values were calculated beforehand in the DFT code, with the same PAW files. A threshold shift is the vacuum step of a blank, which is the same stack with a layer of HfO₂, less this stack's.", "check_against_measurements": "This method missed its check: for six elements, differences between mean shifts were 0.32 V off, where 0.25 was allowed and predicting no change gives 0.44. That supports a large change's direction, and not its size. The other quantities are unchecked. No measured shift was compared for Ge. Measured with Y alone, in other stacks: −0.14 V for 0.1 nm of its oxide, and −0.22 V for 0.7 nm (Zheng et al., IEEE Transactions on Electron Devices, 2022).", "limits": "There is no silicon channel, gate metal or fixed charge, and the layer was put at the interface by hand. The potentials have no explicit long-range electrostatics. PET-MAD's energies favour large dipoles more than r²SCAN's do, so it probably exaggerates differences between layers. The slab's free faces can set its gap. The melt's height is fixed by an assumed volume for each oxide, which the added thickness mostly repeats.", "note": "This is one small glass. Its step scatters from glass to glass by 0.6 to 1.2 V, depending on the layer, so only the mean of many is a prediction. A state's shares are as the DFT code divides it among the atoms, and another division would give other shares.", "zero_of_the_shifts": "The blank only adds HfO₂ to HfO₂, which should shift nothing, yet its vacuum step lies 0.26 ± 0.05 V from that of the stack with no layer, for an unknown cause. So the zero of these shifts is unsure by about that much, and those from the blank were mostly more negative than the measured ones. This layer's mean shift is negative from the blank and positive from the stack with no layer, so the calculation doesn't show which way it moves a threshold.", "threshold_shift_of_all_cells_V": {"mean": -0.162, "standard_error": 0.073, "cells": 127, "mean_from_the_stack_with_no_layer": 0.098}, "r2SCAN": {"vacuum_step_hafnia_less_silica_eV": -1.917, "slab_gap_eV": 3.893, "highest_filled_state_shares": {"O": 0.96, "Si": 0.04, "Hf": 0.0, "Y": 0.01, "Ge": 0.0}, "lowest_empty_state_shares": {"O": 0.56, "Si": 0.0, "Hf": 0.16, "Y": 0.03, "Ge": 0.25}, "threshold_shift_V": 1.121, "largest_force_left_eV_per_angstrom": 0.107, "dopants": {"Ge": {"effective_coordination_number": 3.93, "oxygen_bond_angstrom": 1.758, "share_of_its_oxygens_on_Si": 0.07, "share_of_its_oxygens_on_Hf": 0.71}, "Y": {"effective_coordination_number": 4.92, "oxygen_bond_angstrom": 2.208, "share_of_its_oxygens_on_Si": 0.16, "share_of_its_oxygens_on_Hf": 0.68}}, "Si_O_Si_bridges": 46, "oxygens_on_one_Si": 4, "O_O_bonds": 0}, "structure_from_the_learned_potentials": {"cell_angstrom": [10.5, 10.5, 29.0], "elements": "O Si O O Si O O O Si O O O Si Si O O Si O O Si Si Si O O O O O O O Si Si O O Si O Si Si O Si O O O O O O O Si O O Si O Si O Si O Si O O O Si O O O Si O O Si Si O O O O O O Hf O O Hf O Hf O Hf O O Hf O O O O O O Hf O O Hf Hf O O Hf O Hf O O O O O O Hf Hf Hf O Hf O Hf Hf O Hf O O O O Hf O O O Hf Hf O O Hf O O O Hf O O Hf O O O Hf O O O O Y O O Y O Ge O O Y Ge O O O O O Y O Ge Ge O O", "tags": "1110100111100111100000000110110111001101000010001111101001101001000010112221222212112121221121211111221121111122211211221122122112221211122212211111111111111111111111", "positions_angstrom": [[0.702, 8.62, 12.688], [0.49, 9.878, 13.707], [5.97, 6.176, 9.026], [5.727, 4.44, 7.258], [4.049, 8.149, 11.605], [9.86, 3.636, 5.858], [4.069, 10.345, 7.597], [7.543, 7.783, 10.404], [0.787, 1.733, 11.839], [6.848, 3.874, 9.625], [5.306, 7.866, 12.518], [3.89, 1.062, 5.255], [5.192, 7.603, 6.042], [6.2, 1.121, 10.803], [0.906, 4.794, 9.946], [3.182, 5.802, 9.092], [1.587, 6.1, 9.232], [2.062, 2.992, 5.607], [9.553, 6.292, 6.016], [6.739, 4.906, 8.416], [4.602, 10.347, 6.052], [10.162, 10.208, 6.484], [0.714, 2.523, 7.795], [4.682, 3.587, 5.17], [3.867, 2.398, 7.513], [7.988, 8.83, 13.016], [2.343, 1.493, 12.159], [0.279, 1.008, 5.687], [8.937, 2.371, 9.057], [8.463, 8.608, 9.301], [3.622, 2.554, 5.894], [1.193, 7.376, 10.2], [4.907, 1.471, 11.73], [7.758, 9.032, 11.469], [6.201, 0.14, 6.219], [4.479, 6.776, 8.886], [1.235, 7.328, 11.855], [0.481, 1.445, 10.28], [4.22, 1.172, 8.539], [3.191, 1.019, 9.764], [7.399, 4.626, 5.282], [4.439, 8.884, 5.345], [8.222, 4.952, 7.729], [5.248, 6.187, 5.248], [5.7, 1.278, 9.246], [1.017, 6.368, 7.724], [5.783, 4.693, 5.666], [9.318, 7.638, 8.352], [0.363, 5.972, 12.218], [0.089, 4.618, 11.35], [3.508, 9.69, 11.7], [3.499, 0.75, 11.345], [10.484, 0.711, 12.834], [8.778, 4.847, 6.183], [6.575, 10.12, 11.21], [7.301, 9.563, 6.722], [8.658, 9.953, 5.943], [0.532, 3.298, 12.193], [2.819, 7.2, 12.164], [10.303, 7.266, 7.108], [7.479, 2.042, 11.221], [10.142, 0.188, 8.039], [4.367, 7.405, 7.413], [8.144, 3.154, 10.234], [7.586, 9.566, 8.325], [0.325, 8.695, 6.454], [10.347, 1.604, 8.806], [0.586, 2.57, 6.179], [9.036, 4.278, 10.99], [6.732, 8.081, 6.32], [9.063, 9.558, 10.514], [4.322, 7.91, 10.021], [8.803, 9.323, 21.815], [5.304, 6.6, 22.014], [1.804, 8.074, 23.4], [7.064, 10.377, 20.14], [3.546, 1.679, 23.824], [0.05, 0.238, 22.294], [5.297, 4.071, 21.818], [0.05, 5.487, 22.301], [9.008, 6.209, 18.173], [5.306, 8.074, 23.405], [3.485, 5.218, 20.201], [1.752, 0.41, 18.527], [7.052, 0.236, 22.301], [5.237, 10.349, 18.169], [7.05, 1.676, 23.829], [0.221, 2.763, 19.75], [0.054, 9.37, 23.767], [1.802, 6.6, 22.012], [6.216, 9.164, 15.266], [8.873, 3.982, 19.362], [1.8, 1.35, 22.008], [0.147, 8.044, 19.427], [8.798, 2.823, 23.405], [2.038, 9.15, 19.58], [3.658, 10.482, 20.132], [2.547, 8.403, 17.734], [7.009, 0.937, 18.334], [5.009, 5.307, 18.151], [1.798, 2.822, 23.401], [7.057, 9.37, 23.778], [7.326, 1.448, 16.362], [5.135, 2.968, 15.938], [3.553, 6.93, 23.824], [3.516, 2.698, 20.157], [2.409, 3.018, 17.982], [5.111, 4.044, 19.744], [10.433, 1.276, 18.438], [3.507, 6.61, 17.416], [0.05, 1.675, 23.825], [3.552, 5.487, 22.299], [8.803, 6.601, 22.013], [3.618, 1.401, 18.565], [1.925, 3.935, 19.703], [8.8, 1.353, 22.012], [8.814, 5.198, 16.18], [10.489, 5.53, 15.394], [3.556, 9.372, 23.776], [0.055, 6.928, 23.828], [0.618, 1.685, 16.367], [8.8, 9.175, 19.747], [5.309, 9.321, 21.819], [5.302, 1.349, 22.015], [7.038, 5.023, 20.007], [8.805, 8.074, 23.402], [7.051, 5.486, 22.302], [1.578, 5.698, 18.132], [0.023, 5.269, 20.143], [3.551, 0.236, 22.298], [7.041, 4.118, 23.779], [1.808, 9.321, 21.815], [10.392, 10.486, 20.147], [5.298, 2.824, 23.404], [5.242, 7.774, 17.95], [9.925, 9.654, 14.869], [5.251, 8.936, 19.726], [8.792, 4.073, 21.821], [7.055, 6.926, 23.83], [1.798, 4.071, 21.818], [6.743, 6.378, 18.157], [0.043, 4.118, 23.775], [3.547, 4.121, 23.776], [3.453, 0.846, 16.499], [4.934, 4.972, 13.966], [4.404, 9.363, 16.316], [7.262, 6.537, 16.2], [1.936, 10.339, 14.439], [1.199, 4.014, 16.28], [9.866, 3.87, 17.552], [6.838, 3.145, 16.175], [3.126, 5.012, 16.152], [4.07, 7.337, 15.664], [5.804, 7.018, 14.355], [0.137, 6.428, 18.805], [2.593, 2.849, 14.79], [8.822, 10.294, 18.068], [5.567, 2.352, 18.691], [7.894, 3.858, 15.001], [3.58, 7.952, 20.043], [7.916, 10.218, 14.642], [7.339, 4.19, 17.594], [4.039, 4.01, 15.029], [2.09, 1.235, 15.497], [7.193, 7.876, 19.546], [8.39, 2.112, 19.154]]}, "structure_after_r2SCAN": {"cell_angstrom": [10.5, 10.5, 29.0], "elements": "O Si O O Si O O O Si O O O Si Si O O Si O O Si Si Si O O O O O O O Si Si O O Si O Si Si O Si O O O O O O O Si O O Si O Si O Si O Si O O O Si O O O Si O O Si Si O O O O O O Hf O O Hf O Hf O Hf O O Hf O O O O O O Hf O O Hf Hf O O Hf O Hf O O O O O O Hf Hf Hf O Hf O Hf Hf O Hf O O O O Hf O O O Hf Hf O O Hf O O O Hf O O Hf O O O Hf O O O O Y O O Y O Ge O O Y Ge O O O O O Y O Ge Ge O O", "tags": "1110100111100111100000000110110111001101000010001111101001101001000010112221222212112121221121211111221121111122211211221122122112221211122212211111111111111111111111", "positions_angstrom": [[0.716, 8.592, 12.583], [0.573, 9.804, 13.649], [5.969, 6.174, 9.024], [5.727, 4.44, 7.258], [4.046, 8.133, 11.602], [9.86, 3.636, 5.858], [4.069, 10.345, 7.597], [7.505, 7.779, 10.361], [0.788, 1.704, 11.834], [6.838, 3.869, 9.621], [5.306, 7.861, 12.514], [3.89, 1.062, 5.255], [5.192, 7.603, 6.042], [6.209, 1.1, 10.82], [0.921, 4.754, 9.925], [3.197, 5.78, 9.082], [1.601, 6.062, 9.21], [2.062, 2.992, 5.607], [9.553, 6.292, 6.016], [6.739, 4.906, 8.416], [4.602, 10.347, 6.052], [10.162, 10.208, 6.484], [0.714, 2.523, 7.795], [4.682, 3.587, 5.17], [3.867, 2.398, 7.513], [8.041, 8.652, 12.977], [2.347, 1.48, 12.142], [0.279, 1.008, 5.687], [8.935, 2.366, 9.055], [8.456, 8.602, 9.289], [3.622, 2.554, 5.894], [1.212, 7.339, 10.168], [4.9, 1.451, 11.726], [7.768, 8.981, 11.457], [6.201, 0.14, 6.219], [4.479, 6.776, 8.886], [1.255, 7.281, 11.809], [0.473, 1.416, 10.28], [4.22, 1.172, 8.539], [3.182, 1.012, 9.755], [7.399, 4.626, 5.282], [4.439, 8.884, 5.345], [8.222, 4.952, 7.729], [5.248, 6.187, 5.248], [5.7, 1.237, 9.262], [1.017, 6.368, 7.724], [5.783, 4.693, 5.666], [9.318, 7.638, 8.352], [0.366, 5.944, 12.18], [0.094, 4.584, 11.323], [3.506, 9.674, 11.696], [3.496, 0.732, 11.328], [10.524, 0.666, 12.848], [8.778, 4.847, 6.183], [6.616, 10.124, 11.303], [7.301, 9.563, 6.722], [8.658, 9.953, 5.943], [0.521, 3.267, 12.184], [2.832, 7.159, 12.148], [10.303, 7.266, 7.108], [7.472, 2.045, 11.216], [10.142, 0.188, 8.039], [4.367, 7.405, 7.413], [8.135, 3.149, 10.224], [7.586, 9.566, 8.325], [0.325, 8.695, 6.454], [10.347, 1.604, 8.806], [0.586, 2.57, 6.179], [9.035, 4.272, 10.972], [6.732, 8.081, 6.32], [9.064, 9.524, 10.513], [4.322, 7.907, 10.02], [8.968, 9.055, 21.674], [5.469, 6.333, 21.874], [1.969, 7.807, 23.259], [7.235, 10.149, 20.002], [3.71, 1.411, 23.683], [0.215, -0.03, 22.153], [5.462, 3.803, 21.677], [0.215, 5.219, 22.16], [9.157, 6.006, 18.051], [5.471, 7.806, 23.264], [3.65, 4.981, 20.065], [1.918, 0.195, 18.409], [7.216, -0.031, 22.16], [5.395, 10.129, 18.036], [7.214, 1.408, 23.688], [0.391, 2.532, 19.575], [0.219, 9.102, 23.626], [1.966, 6.332, 21.871], [6.392, 8.961, 15.235], [9.037, 3.754, 19.219], [1.965, 1.083, 21.867], [0.316, 7.806, 19.28], [8.963, 2.555, 23.264], [2.2, 8.914, 19.426], [3.824, 10.233, 19.996], [2.722, 8.2, 17.589], [7.164, 0.714, 18.204], [5.175, 5.089, 18.021], [1.963, 2.554, 23.26], [7.222, 9.102, 23.636], [7.491, 1.26, 16.244], [5.324, 2.775, 15.752], [3.718, 6.662, 23.683], [3.676, 2.458, 20.027], [2.614, 2.825, 17.844], [5.278, 3.815, 19.596], [10.59, 1.031, 18.296], [3.684, 6.391, 17.282], [0.215, 1.408, 23.684], [3.716, 5.219, 22.158], [8.968, 6.333, 21.872], [3.787, 1.176, 18.438], [2.094, 3.703, 19.562], [8.965, 1.086, 21.871], [8.997, 5.014, 16.044], [10.68, 5.382, 15.303], [3.721, 9.105, 23.635], [0.22, 6.66, 23.688], [0.802, 1.515, 16.264], [8.961, 8.934, 19.599], [5.474, 9.053, 21.678], [5.466, 1.082, 21.874], [7.2, 4.776, 19.88], [8.97, 7.806, 23.261], [7.216, 5.218, 22.162], [1.75, 5.492, 18.001], [0.192, 5.033, 20.006], [3.716, -0.031, 22.157], [7.206, 3.851, 23.638], [1.972, 9.054, 21.674], [10.546, 10.24, 20.008], [5.463, 2.557, 23.263], [5.409, 7.557, 17.814], [10.054, 9.523, 14.835], [5.411, 8.701, 19.581], [8.957, 3.805, 21.68], [7.22, 6.659, 23.689], [1.963, 3.804, 21.677], [6.908, 6.165, 18.012], [0.208, 3.851, 23.634], [3.712, 3.854, 23.635], [3.624, 0.651, 16.369], [5.123, 4.819, 13.831], [4.54, 9.142, 16.182], [7.421, 6.339, 16.073], [2.052, 10.209, 14.315], [1.377, 3.831, 16.157], [10.03, 3.704, 17.413], [7.019, 2.956, 16.021], [3.309, 4.809, 16.023], [4.266, 7.118, 15.54], [6.001, 6.863, 14.209], [0.292, 6.188, 18.663], [2.775, 2.677, 14.662], [8.971, 10.061, 17.922], [5.735, 2.131, 18.553], [8.101, 3.651, 14.858], [3.74, 7.711, 19.894], [8.043, 10.054, 14.6], [7.501, 3.986, 17.449], [4.224, 3.841, 14.877], [2.27, 1.083, 15.378], [7.352, 7.646, 19.421], [8.558, 1.89, 19.004]]}, "run_times": ["melt and quench of 2 cells with the learned potential PET-MAD, 64 runs (166 atoms): 2,985 to 5,822 s each on 4 vCPUs (AMD EPYC, Intel Xeon).", "r²SCAN relaxation, 128 runs (166 atoms): 103 to 894 s each on 16 vCPUs (AMD EPYC, Intel Xeon).", "HSE06 single point, 4 runs (166 atoms): 470 to 863 s each on 16 vCPUs (AMD EPYC, Intel Xeon)."]}